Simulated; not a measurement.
{"formula": "Na3As", "space_group": "P6_3/mmc", "property": "point defect", "of": {"defect": "N on As's site"}, "method": {"name": "r²SCAN supercell at one k-point, searched from several starting structures in PBEsol, corrected for its size, and set against HSE06's band edges", "program": "VASP 6.6.1, with our DFT code for the band edges and the permittivity, and pydefect 0.10.1 for the correction", "known_error": "This sort of defect wasn't checked systematically, but donors' levels deeper than 0.1 eV were 0.4 eV from measured ones on average, and anion vacancies' 0.6 eV, and localised holes were up to 0.8 eV too deep; formation energies were 0.5 eV off for Schottky and Frenkel pairs, nearly all in halides, and a like calculation of neutral oxygen vacancies was 0.8 eV off."}, "notes": ["Charges from +4 to −2 were calculated, in a supercell of 48 atoms whose images lie 10.1 Å apart. There, at one mean-value k-point, away from Γ, VASP relaxed 27 defect structures with PBEsol, and then, with r²SCAN, the best at each charge that the defect held. A relaxation stops, often at its first step in the second functional, once it is predicted to gain under 4 meV more in the first or 8 meV in the second, and that gain is counted. One that runs out of steps may have up to 50 meV left. The size correction (after Kumagai and Oba) uses a static permittivity of 12.2 to 13.4 by axis.", "Aligned by the mean electrostatic potential, HSE06's valence-band top lies 0.23 eV below r²SCAN's, and its conduction-band bottom 0.19 eV below r²SCAN's, whose gap is 0.69 eV with the supercell's settings. Unless it is said below, a deep level stays put while those edges move, so its depth changes by that edge's shift.", "N₂ is taken as no richer than at 1000 K and 1 bar, and all else is at 0 K.", "An electron that might trap itself beside it wasn't sought. Only the nearest neighbours are listed, so longer bonds may be left out."], "caution": "Some of these results are doubtful; see the notes after them.", "values": {"host_band_gap_eV": 0.74, "stable_charges": [1, 0], "further_charges_may_be_stable": true, "transition_levels": [{"charges": "+1/0", "above_valence_band_eV": 0.27, "below_conduction_band_eV": 0.47, "kind": "hole localised at the defect"}], "formation_energy_with_fermi_level_at_valence_band_top_eV": {"+1": 2.02, "0": 2.29}, "formation_energy_with_fermi_level_in_mid_gap_eV": 2.29, "growth_for_these_energies": {"favours_the_defect": "most", "chemical_potentials_from_elements_at_0_K_eV": {"N": -1.03, "As": -2.21}, "in_equilibrium_with": ["N₂ gas at 1000 K and 1 bar", "elemental Na"]}, "unpaired_electrons": {"+1": 1, "0": 0}, "capture_of_a_carrier": {"charge_before": 1, "captures": "electron", "zero_phonon_line_eV": 0.47, "relaxation_energy_eV": 0.28, "mean_phonon_energy_meV": 22, "huang_rhys_factor": 12.4, "classical_barrier_to_nonradiative_capture_eV": 0.03, "emission_peak_if_radiative_eV": null, "emission_width_at_300_K_eV": null}}, "structure": {"cell": {"a": 5.04, "c": 8.976}, "sites": [["Na", "2b", 0, 0, 0.25], ["Na", "4f", "1/3", "2/3", 0.5808], ["As", "2c", "1/3", "2/3", 0.25]], "relaxed_in": "r²SCAN", "starting_structure": "a calculated one from the Materials Project"}, "ground_state": {"method": "r²SCAN", "program": "our DFT code", "energy_above_hull_meV_per_atom": 0, "magnetic_order": "none"}, "notes_on_the_results": {"notes": ["At the level (+1/0) the hole is localised on a single N (one with 7 Na neighbours). Its energy is taken from the orbital that it empties, in the distorted cell with that orbital filled, since r²SCAN would spread it out, and moves with the valence-band top from r²SCAN to HSE06.", "At a charge of 0, it has 7 Na at 2.40 to 2.84 Å, where As had 11 Na at 2.91 to 3.28 Å (of which 4 Na are now 3.69 to 3.90 Å away), and lies 0.4 Å off the site, and 2 Na atoms have moved 0.6 to 0.7 Å towards the defect's site. At a charge of +1 the defect has the localised hole. 73% of its orbital is on one N, with 13% in all on two As, up to 5.0 Å away. The N's 7 bonds to Na, of 2.40 to 2.84 Å, change by between −0.01 and +0.51 Å. The N moves 0.29 Å relative to those neighbours.", "At a charge of +1 the defect can capture an electron from the conduction-band bottom, which frees 0.47 eV. The atoms then move, by 3.3 amu^½ Å in mass-weighted distance, and give 0.28 eV to phonons, so the emission peaks at 0.19 eV. Of that relaxation, 0.14 eV is the correction for the cell's size, mostly for the ions' polarisation beyond it. The motion and its forces are only those within the cell. By the forces that set off that motion, the phonons' mean energy is 22 meV, and so the Huang–Rhys factor is 12. That makes the band 0.19 eV wide at half its height in the cold, and 0.29 eV at 300 K. The two states' parabolas cross 0.03 eV up, which is the classical barrier to capture without light. Any error in HSE06's gap passes into these energies. Stiff modes rule the phonons' mean energy, so the Huang–Rhys factor is a lower bound. By these energies so much of what the capture frees goes to phonons that it would hardly give light, so its peak and width are only for information. In our tests in GaN, this method's emission peaks were 0.15 to 0.9 eV too low.", "At a charge of −2 at least one starting structure didn't settle, or rearranged the whole cell, and is left out.", "These further numbers aren't settled. A state at a charge of +2 isn't counted, since this method can't put a further, loosely held hole on the same footing as the trapped first one. If it is counted, then by r²SCAN's own states, at +4, +3, +2, +1, 0, −1 and −2, without the trapped one, (+2/0) lies 0.23 eV above the valence-band top.", "These numbers aren't settled, and are only for information. With the Fermi level at the valence-band top, the formation energy came out at 6.21 eV at a charge of −2.", "With the Fermi level at the valence-band top, the formation energy is 4.03 eV at a charge of −1. By these runs that charge is never stable, and in a larger cell the defect may not keep it.", "The remaining notes are on the crystal's structure and ground state.", "At its size, the gap in r²SCAN is typically 20 to 40% too narrow, by our tests, and can be under half the real one."]}, "run_times": {"this_property": ["Our DFT code, r²SCAN single point (8 atoms, 75 k-points): 5 s on 4 vCPUs (Intel Xeon).", "Our DFT code, HSE06 single point with band energies (8 atoms, 81 k-points, bands at 1 k-point): 29 s on 16 vCPUs (Intel Xeon).", "Our DFT code, r²SCAN single point with band energies (8 atoms, 144 k-points, bands at 4 k-points): 8 s on 4 vCPUs (Intel Xeon).", "Our DFT code, r²SCAN DFPT Γ-point phonons, permittivity and Born charges with their ground state (8 atoms, 320 k-points, further k-points of its own for the field's response): 54 s on 16 vCPUs (Intel Xeon).", "pydefect, finite-size charge corrections, 38 runs: 2 to 5 s each on 4 vCPUs (AMD EPYC), summing to 1.9 min.", "Its runs, timed or not, include those on the perfect crystal, and any on an element, but not those behind its hull of competing phases."]}}